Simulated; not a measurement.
{"formula": "Li6Bi2O7", "space_group": "P2_1/c", "property": "plasma frequency and Fermi velocity", "method": {"name": "r²SCAN", "program": "The DFT code and BoltzTraP2 26.3.1", "known_error": "In our tests on 28 metals, its plasma frequencies missed the measured ones by 13% in the median and were mostly too high, most of all in the magnets Fe and FeSn, at 1.7 and 2.6 times the measured."}, "notes": ["BoltzTraP2 interpolated the bands from 10004 irreducible k-points. The sums over the Fermi surface are at 300 K, without spin–orbit coupling. The plasma frequency is Drude's, unscreened. All electrons are taken to have one mean free path λ, which isn't calculated. Correlations that make electrons heavier are left out."], "caution": "Some of these results are doubtful; see the notes after them.", "values": {"plasma_frequency_eV": 0.81, "rms_fermi_velocity_1e5_m_per_s": 3.54, "resistivity_times_mean_free_path_1e-16_ohm_m2": 285, "lowest_plasma_frequency_eV": 0.28, "highest_plasma_frequency_eV": 1.26, "resistivity_times_mean_free_path_along_best_axis_1e-16_ohm_m2": 125, "resistivity_times_mean_free_path_along_worst_axis_1e-16_ohm_m2": null}, "structure": {"cell": {"a": 5.538, "b": 6.214, "c": 10.719, "beta": 109.55}, "sites": [["Li", "4e", 0.2754, 0.2422, 0.1343], ["Li", "4e", 0.3148, 0.7141, 0.646], ["Li", "4e", 0.351, 0.5086, 0.8811], ["Bi", "4e", 0.2262, 0.5146, 0.3653], ["O", "2a", 0, 0, 0], ["O", "4e", 0.0358, 0.6821, 0.7865], ["O", "4e", 0.4718, 0.5209, 0.2471], ["O", "4e", 0.4753, 0.2475, 0.9909]], "relaxed_in": "r²SCAN", "starting_structure": "a calculated one from the Materials Project"}, "ground_state": {"method": "r²SCAN", "program": "dft", "energy_above_hull_meV_per_atom": 44, "magnetic_order": "none"}, "notes_on_the_results": {"notes": ["The plasma frequency is 1.26 eV at 5° from c, 0.52 along b and 0.28 at 5° from the normal to the bc plane, with a root mean square of 0.81. On their own k-mesh, these sums have 0.023 states per eV and atom at the Fermi level.", "The resistivity times λ is 125 × 10⁻¹⁶ Ω m² at 4° from c, 505 along b and 1800 at 4° from the normal to the bc plane, with a harmonic mean of 285. A product of over 999 isn't given as a value, since it is only rough, and the k-mesh's noise can make it far too low.", "These figures aren't quite converged: between the two densest k-meshes that were used, the lowest, the middle and the highest plasma frequency differ by 0.02, 0.00 and 0.06 eV, and their root mean square by 4%.", "In this method it has few carriers, whose number rests on a slight overlap of the bands, so these figures are only rough.", "The remaining notes are on the crystal's structure and ground state.", "The ground state's bands, in r²SCAN, touch or overlap only slightly, and that functional can close a real gap."]}, "run_times": {"this_property": ["r²SCAN single point with band energies, 23 runs (30 atoms, 140 k-points): from 22 s (bands at 170 k-points) to 3.2 min (bands at 860 k-points) on 16 vCPUs, summing to 31 min.", "BoltzTraP2, band interpolation and Boltzmann transport, 4 runs (30 atoms, 3 bands): from 2 s (70 irreducible k-points) to 7 s (1,274 irreducible k-points) on 4 vCPUs (AMD EPYC), summing to 14 s.", "BoltzTraP2, band interpolation and Boltzmann transport, 2 runs (30 atoms, 3 bands): 34 s (3,440 irreducible k-points) and 4.8 min (10,004 irreducible k-points) on 32 vCPUs (AMD EPYC).", "Together these used 11 vCPU-hours."]}}